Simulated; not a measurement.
{"formula": "Au3TiTe4", "space_group": "P-43m", "property": "phonon-limited electrical resistivity", "method": {"name": "Harmonic phonons and their coupling to the electrons by linear response in r²SCAN, without spin–orbit coupling, and then the Boltzmann equation, whose result our own script scales to the converged plasma energy", "program": "dft", "known_error": "In our tests it gave 0.35 to 1.6 times the measured resistivities of 37 compounds, and typically 0.85 times."}, "notes": ["The mesh of phonons stands for a supercell 12 Å wide. The electrons' smearing of 0.4 eV, with which the phonons were calculated, can hide a weak charge-density wave. For the sums over the Fermi surface, the phonons and their coupling were interpolated onto a much denser mesh.", "Spin fluctuations are left out, and if they are strong here they would add to the resistivity. Spin–orbit coupling is left out, which may matter with Au.", "In our tests on 20 superconductors, λ in r²SCAN was typically 1.5 times the value inferred from experiment."], "caution": "Some of these results are doubtful; see the notes after them.", "values": {"resistivity_300K_microohm_cm": 150, "resistivity_rise_300K_percent_per_K": 0.34, "resistivity_77K_microohm_cm": 33, "resistivity_of_8nm_wire_along_best_of_three_axes_300K_microohm_cm": 180, "current_weighted_mean_free_path_300K_nm": 2.1, "drude_lifetime_300K_fs": 5.4, "electronic_thermal_conductivity_by_wiedemann_franz_300K_W_per_m_K": 5.0, "plasma_energy_eV": 2.5, "root_mean_square_fermi_speed_1e6_m_per_s": 0.31, "states_of_both_spins_at_fermi_level_per_eV_per_atom": 0.72, "electron_phonon_coupling_lambda": 0.75, "transport_electron_phonon_coupling": 0.74, "phonon_energy_below_which_half_of_the_transport_coupling_lies_meV": 5.4, "phonon_energy_below_which_half_of_the_resistivity_at_77K_lies_meV": 5.2}, "structure": {"cell": {"a": 6.136}, "sites": [["Au", "3c", 0, 0.5, 0.5], ["Ti", "1b", 0.5, 0.5, 0.5], ["Te", "4e", 0.241, 0.241, 0.241]], "relaxed_in": "r²SCAN+rVV10", "starting_structure": "a calculated one from the Alexandria database"}, "ground_state": {"method": "r²SCAN+rVV10", "program": "dft", "energy_above_hull_meV_per_atom": 60, "magnetic_order": "none"}, "notes_on_the_results": {"notes": ["The values aren't for the structure given, but for the one to which it relaxes again in r²SCAN without dispersion forces, where its volume is 4.4% larger.", "The density of states is averaged over much less than 0.1 eV, and a mean over that range differs from it.", "In μΩ cm, the resistivity is 1207 times the transport coupling, λ_tr, over the square of the plasma energy in eV, times 0.99 for how fully 300 K excites the phonons, and times 1.02 for the rest: the current favours the states that scatter least, and the bands change within kT of the Fermi level. The rise with temperature and the value at 77 K are by Ziman's formula, which at 77 K lay 10 to 80% above the full Boltzmann equation in our tests.", "The mean free path is so short that a real crystal's resistivity would begin to saturate, below the value given. The wire is a square one along an edge of the cubic cell, whose walls scatter every electron diffusely. Wires in other directions may differ: in our two tests on cubic metals, they gave up to 7% more in NiAl, and about twice as much in ReO₃.", "The mean free path isn't scaled to the converged plasma energy, and its convergence with the mesh for the Fermi surface wasn't checked. With an eighth of the points on the mesh for the Fermi surface, the resistivity comes out 1% lower, and the wire's differs by under 1%. The full mesh's density of states is within 3% of the converged one. The phonons' own mesh wasn't refined."]}, "run_times": {"this_property": ["r²SCAN single point, 2 runs (8 atoms): 10 s (54 k-points) and 26 s (500 k-points) on 4 vCPUs (Intel Xeon).", "r²SCAN relaxation (8 atoms, 256 k-points, 5 steps): 24 s on 4 vCPUs (Intel Xeon).", "r²SCAN DFPT electron–phonon coupling with its ground state, Boltzmann resistivity and Eliashberg equations (8 atoms, 6×6×6 k-mesh, 2×2×2 q-mesh, 14×14×14 fine k- and q-mesh): 5.3 min on 60 vCPUs (Intel Xeon).", "Together these used 5.4 vCPU-hours."]}}